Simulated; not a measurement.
{"material": "amorphous SiO₂/largely crystalline HfO₂ with an oxide layer of 75% Mg and 25% Ca", "family": "dipole layers between amorphous silica and largely crystalline hafnia", "design": {"dopant": "Mg", "codopant": "Ca", "share": 25}, "added_cations_1e14_per_cm2": {"Ca": 1.81, "Mg": 5.44}, "method": "Learned potentials made this structure. NEP89 quenched the two films, and PET-MAD relaxed them, and then, with every mass set to 25 u, melted the middle of the stack at 5000 K, held it at 3200 K for 4.5 ps, cooled it to 1400 K in 9 ps and then to 100 K, and relaxed it. r²SCAN at 500 eV (PAW, Γ point, dipole correction) then relaxed it for up to 12 steps, towards 0.12 eV/Å. Atoms tagged 0 stayed where the potentials put them, and those tagged 2 moved as one body. The undoped stacks' and crystalline oxides' values were calculated beforehand in the DFT code, with the same PAW files. A threshold shift is the vacuum step of a blank, which is the same stack with a layer of HfO₂, less this stack's.", "check_against_measurements": "This method missed its check: for six elements, differences between mean shifts were 0.32 V off, where 0.25 was allowed and predicting no change gives 0.44. That supports a large change's direction, and not its size. The other quantities are unchecked. No measured shift was compared for Ca.", "limits": "There is no silicon channel, gate metal or fixed charge, and the layer was put at the interface by hand. The potentials have no explicit long-range electrostatics. PET-MAD's energies favour large dipoles more than r²SCAN's do, so it probably exaggerates differences between layers. The slab's free faces can set its gap. The melt's height is fixed by an assumed volume for each oxide, which the added thickness mostly repeats.", "note": "This is one small glass. Its step scatters from glass to glass by 0.6 to 1.2 V, depending on the layer, so only the mean of many is a prediction. A state's shares are as the DFT code divides it among the atoms, and another division would give other shares.", "zero_of_the_shifts": "The blank only adds HfO₂ to HfO₂, which should shift nothing, yet its vacuum step lies 0.26 ± 0.05 V from that of the stack with no layer, for an unknown cause. So the zero of these shifts is unsure by about that much, and those from the blank were mostly more negative than the measured ones.", "threshold_shift_of_all_cells_V": {"mean": -0.391, "standard_error": 0.074, "cells": 128, "mean_from_the_stack_with_no_layer": -0.126}, "r2SCAN": {"vacuum_step_hafnia_less_silica_eV": -1.651, "slab_gap_eV": 4.136, "highest_filled_state_shares": {"Si": 0.04, "O": 0.94, "Hf": 0.0, "Mg": 0.01, "Ca": 0.0}, "lowest_empty_state_shares": {"Si": 0.0, "O": 0.41, "Hf": 0.58, "Mg": 0.0, "Ca": 0.0}, "threshold_shift_V": -0.262, "largest_force_left_eV_per_angstrom": 0.063, "dopants": {"Ca": {"effective_coordination_number": 5.03, "oxygen_bond_angstrom": 2.395, "share_of_its_oxygens_on_Si": 1.0, "share_of_its_oxygens_on_Hf": 0.27}, "Mg": {"effective_coordination_number": 4.29, "oxygen_bond_angstrom": 2.018, "share_of_its_oxygens_on_Si": 0.75, "share_of_its_oxygens_on_Hf": 0.45}}, "Si_O_Si_bridges": 37, "oxygens_on_one_Si": 23, "O_O_bonds": 0}, "structure_from_the_learned_potentials": {"cell_angstrom": [10.5, 10.5, 28.0], "elements": "Si Si O O O O Si Si O Si Si Si O O Si O O O O O Si Si Si O Si Si O O Si Si O Si O O O O O Si Si O O O O O O O O O O O Si O Si O O O Si O O O Si O O O O O O O O Si Si O O O O O O O O Hf Hf O Hf Hf O O Hf O O Hf Hf O O O Hf O O O O O O O Hf O O Hf Hf Hf Hf O O Hf Hf O O O Hf Hf O O O O O O Hf O O Hf Hf O O O O Hf O O Hf O O O Hf O Hf O O O O Mg Mg Mg O Ca O Mg Ca O Mg O O Mg", "tags": "0101000101110111110101010110000011101111000110111011010110100001100110101222221122222221122112121212111111122221122122211121221212122111112211111111111111111111", "positions_angstrom": [[0.085, 1.847, 6.186], [10.45, 5.251, 10.558], [5.733, 1.923, 8.849], [5.742, 8.656, 11.744], [9.48, 2.924, 5.555], [9.494, 8.159, 6.126], [8.336, 3.964, 6.182], [2.066, 10.443, 14.676], [6.788, 7.422, 5.896], [5.098, 2.803, 12.363], [6.789, 1.686, 10.021], [2.708, 3.027, 15.288], [6.843, 3.628, 5.607], [9.766, 5.841, 15.025], [5.667, 6.995, 15.263], [5.861, 0.005, 16.317], [4.346, 2.658, 15.535], [1.97, 10.063, 13.093], [8.656, 5.58, 6.077], [10.025, 5.3, 12.309], [0.212, 9.227, 6.477], [2.56, 3.496, 10.868], [4.4, 2.756, 8.454], [6.376, 2.791, 11.185], [8.275, 7.118, 6.558], [7.894, 7.0, 9.776], [1.406, 9.101, 10.602], [4.267, 8.167, 5.115], [3.259, 9.254, 5.865], [3.869, 7.798, 8.233], [1.657, 8.867, 5.754], [5.261, 3.991, 5.868], [2.042, 1.549, 14.962], [6.449, 6.452, 10.457], [3.091, 7.708, 17.259], [4.216, 2.88, 5.243], [1.576, 4.799, 10.885], [7.123, 9.47, 11.334], [5.128, 7.354, 10.953], [4.656, 1.313, 12.632], [1.594, 2.156, 5.637], [10.28, 0.24, 5.99], [2.362, 7.375, 8.661], [4.096, 6.599, 11.832], [1.86, 2.094, 11.028], [8.092, 7.309, 8.178], [8.342, 1.824, 9.565], [5.919, 3.754, 13.426], [3.795, 3.756, 11.99], [3.715, 9.208, 7.435], [7.339, 0.556, 15.876], [4.704, 8.057, 9.557], [5.203, 6.975, 5.794], [4.105, 6.668, 14.89], [8.313, 3.641, 7.762], [7.656, 10.03, 12.706], [1.088, 8.138, 9.314], [0.012, 2.103, 7.788], [8.723, 5.721, 10.298], [4.516, 6.73, 7.234], [3.172, 1.799, 5.914], [5.078, 5.465, 5.168], [3.427, 1.845, 7.525], [3.529, 3.479, 9.553], [10.068, 3.812, 9.712], [3.462, 0.288, 5.358], [4.916, 3.97, 7.48], [8.095, 8.447, 10.503], [6.606, 0.15, 10.38], [9.313, 2.744, 8.656], [10.364, 6.326, 13.601], [0.502, 9.185, 8.096], [7.176, 1.905, 15.036], [4.337, 4.213, 21.073], [1.86, 2.457, 22.83], [4.67, 5.962, 22.884], [9.919, 2.455, 22.885], [1.861, 5.96, 22.831], [8.036, 0.944, 17.317], [9.648, 6.051, 17.108], [3.227, 9.459, 21.357], [7.109, 9.461, 22.829], [5.814, 7.708, 22.459], [0.563, 4.205, 22.46], [4.337, 0.71, 21.073], [1.809, 7.71, 20.872], [0.562, 7.706, 22.459], [0.566, 7.517, 16.808], [7.779, 3.807, 16.992], [0.565, 0.706, 22.46], [8.478, 9.458, 21.357], [0.864, 9.572, 15.356], [2.922, 5.813, 19.125], [9.589, 0.707, 21.072], [4.136, 2.493, 17.657], [7.06, 7.706, 20.872], [6.396, 8.11, 14.387], [1.86, 9.458, 22.83], [0.426, 6.012, 18.816], [7.111, 5.961, 22.832], [8.28, 5.849, 18.915], [2.976, 9.42, 19.189], [6.797, 4.304, 18.745], [5.2, 4.299, 17.302], [5.761, 2.237, 18.765], [1.672, 7.644, 18.726], [1.477, 4.215, 18.735], [3.226, 5.962, 21.358], [5.812, 0.708, 22.46], [4.669, 9.459, 22.884], [7.107, 2.458, 22.829], [4.227, 9.401, 17.3], [9.983, 9.376, 16.821], [9.92, 5.956, 22.882], [1.809, 4.209, 20.874], [5.828, 6.086, 19.042], [8.476, 2.456, 21.358], [8.477, 5.957, 21.357], [4.667, 2.462, 22.885], [8.17, 9.451, 19.263], [2.96, 2.59, 19.263], [10.435, 4.15, 17.259], [9.587, 4.204, 21.073], [8.23, 2.544, 19.298], [3.227, 2.461, 21.357], [7.059, 0.708, 20.873], [0.457, 2.445, 19.114], [5.812, 4.21, 22.461], [9.449, 2.481, 17.716], [7.057, 4.21, 20.874], [8.518, 7.814, 17.18], [1.81, 0.711, 20.872], [9.588, 7.708, 21.07], [7.046, 7.681, 18.639], [1.472, 6.822, 13.629], [2.432, 3.499, 16.912], [6.862, 0.509, 18.897], [5.667, 9.396, 18.752], [4.338, 7.711, 21.071], [9.919, 9.456, 22.884], [1.559, 0.651, 18.755], [3.196, 0.69, 17.449], [6.227, 3.69, 15.479], [5.629, 7.572, 16.864], [9.707, 7.776, 13.176], [8.46, 9.964, 15.422], [0.491, 9.364, 18.655], [8.199, 8.691, 13.956], [4.356, 6.133, 17.767], [3.198, 5.601, 13.235], [6.564, 5.636, 15.219], [7.534, 4.766, 11.986], [3.395, 9.604, 15.243], [2.159, 0.315, 11.321], [5.215, 9.961, 13.705], [0.278, 6.843, 9.935], [2.303, 7.617, 15.376], [2.396, 4.19, 14.314], [0.114, 0.853, 17.22], [0.951, 8.464, 12.449]]}, "structure_after_r2SCAN": {"cell_angstrom": [10.5, 10.5, 28.0], "elements": "Si Si O O O O Si Si O Si Si Si O O Si O O O O O Si Si Si O Si Si O O Si Si O Si O O O O O Si Si O O O O O O O O O O O Si O Si O O O Si O O O Si O O O O O O O O Si Si O O O O O O O O Hf Hf O Hf Hf O O Hf O O Hf Hf O O O Hf O O O O O O O Hf O O Hf Hf Hf Hf O O Hf Hf O O O Hf Hf O O O O O O Hf O O Hf Hf O O O O Hf O O Hf O O O Hf O Hf O O O O Mg Mg Mg O Ca O Mg Ca O Mg O O Mg", "tags": "0101000101110111110101010110000011101111000110111011010110100001100110101222221122222221122112121212111111122221122122211121221212122111112211111111111111111111", "positions_angstrom": [[0.085, 1.847, 6.186], [10.491, 5.187, 10.541], [5.733, 1.923, 8.849], [5.788, 8.603, 11.704], [9.48, 2.924, 5.555], [9.494, 8.159, 6.126], [8.336, 3.964, 6.182], [2.338, 10.1, 14.637], [6.788, 7.422, 5.896], [5.176, 2.664, 12.305], [6.822, 1.619, 9.97], [2.99, 2.682, 15.202], [6.843, 3.628, 5.607], [9.972, 5.502, 14.952], [5.923, 6.683, 15.128], [6.143, -0.291, 16.281], [4.625, 2.289, 15.411], [2.218, 9.775, 13.052], [8.656, 5.58, 6.077], [10.073, 5.146, 12.254], [0.212, 9.227, 6.477], [2.6, 3.423, 10.869], [4.4, 2.756, 8.454], [6.45, 2.703, 11.156], [8.275, 7.118, 6.558], [7.921, 6.944, 9.759], [1.422, 9.053, 10.591], [4.267, 8.167, 5.115], [3.259, 9.254, 5.865], [3.869, 7.798, 8.233], [1.657, 8.867, 5.754], [5.261, 3.991, 5.868], [2.3, 1.206, 14.92], [6.473, 6.4, 10.422], [3.373, 7.314, 17.136], [4.216, 2.88, 5.243], [1.62, 4.721, 10.881], [7.173, 9.406, 11.299], [5.159, 7.3, 10.929], [4.726, 1.17, 12.539], [1.594, 2.156, 5.637], [10.28, 0.24, 5.99], [2.362, 7.375, 8.661], [4.144, 6.531, 11.822], [1.942, 2.009, 11.07], [8.092, 7.309, 8.178], [8.365, 1.769, 9.516], [6.014, 3.57, 13.388], [3.902, 3.662, 11.939], [3.715, 9.208, 7.435], [7.614, 0.247, 15.772], [4.704, 8.032, 9.559], [5.203, 6.975, 5.794], [4.362, 6.288, 14.822], [8.313, 3.641, 7.762], [7.715, 9.918, 12.693], [1.082, 8.119, 9.301], [0.012, 2.103, 7.788], [8.757, 5.675, 10.28], [4.516, 6.73, 7.234], [3.172, 1.799, 5.914], [5.078, 5.465, 5.168], [3.427, 1.845, 7.525], [3.52, 3.474, 9.535], [10.088, 3.767, 9.71], [3.462, 0.288, 5.358], [4.916, 3.97, 7.48], [8.159, 8.366, 10.522], [6.676, 0.077, 10.327], [9.313, 2.744, 8.656], [10.534, 6.085, 13.559], [0.502, 9.185, 8.096], [7.406, 1.587, 14.921], [4.681, 3.799, 20.934], [2.204, 2.044, 22.692], [5.013, 5.549, 22.746], [10.263, 2.042, 22.746], [2.204, 5.546, 22.692], [8.311, 0.664, 17.188], [9.921, 5.626, 17.016], [3.57, 9.046, 21.219], [7.453, 9.048, 22.69], [6.158, 7.295, 22.32], [0.907, 3.791, 22.321], [4.681, 0.297, 20.935], [2.153, 7.297, 20.733], [0.906, 7.292, 22.32], [0.839, 7.099, 16.709], [8.121, 3.508, 16.877], [0.909, 0.292, 22.321], [8.821, 9.045, 21.218], [1.17, 9.19, 15.319], [3.251, 5.411, 18.992], [9.933, 0.293, 20.934], [4.462, 2.053, 17.529], [7.403, 7.292, 20.733], [6.576, 7.823, 14.223], [2.204, 9.044, 22.692], [0.734, 5.598, 18.721], [7.455, 5.548, 22.693], [8.594, 5.454, 18.843], [3.302, 9.007, 19.064], [7.112, 3.903, 18.624], [5.512, 3.887, 17.181], [6.074, 1.853, 18.666], [1.968, 7.22, 18.603], [1.809, 3.818, 18.612], [3.57, 5.548, 21.219], [6.156, 0.295, 22.321], [5.012, 9.045, 22.745], [7.451, 2.044, 22.69], [4.515, 8.995, 17.218], [10.254, 8.955, 16.743], [10.264, 5.543, 22.743], [2.153, 3.795, 20.736], [6.133, 5.691, 18.876], [8.82, 2.042, 21.22], [8.82, 5.543, 21.218], [5.01, 2.049, 22.747], [8.512, 9.08, 19.097], [3.292, 2.175, 19.132], [10.788, 3.759, 17.121], [9.931, 3.791, 20.935], [8.564, 2.158, 19.17], [3.57, 2.047, 21.218], [7.403, 0.294, 20.734], [0.779, 2.053, 18.996], [6.155, 3.796, 22.322], [9.784, 2.109, 17.594], [7.4, 3.797, 20.736], [8.794, 7.399, 17.07], [2.153, 0.298, 20.734], [9.931, 7.294, 20.931], [7.337, 7.29, 18.515], [1.657, 6.511, 13.569], [2.776, 3.128, 16.833], [7.175, 0.116, 18.757], [5.982, 8.999, 18.652], [4.682, 7.297, 20.932], [10.263, 9.043, 22.745], [1.854, 0.253, 18.636], [3.471, 0.287, 17.337], [6.501, 3.393, 15.372], [5.908, 7.244, 16.733], [9.934, 7.573, 13.192], [8.719, 9.626, 15.348], [0.812, 8.948, 18.54], [8.364, 8.481, 13.809], [4.653, 5.724, 17.595], [3.397, 5.34, 13.191], [6.863, 5.346, 15.108], [7.583, 4.695, 11.95], [3.686, 9.27, 15.163], [2.213, 0.216, 11.356], [5.421, 9.864, 13.673], [0.325, 6.789, 9.948], [2.54, 7.272, 15.289], [2.643, 3.872, 14.275], [0.381, 0.439, 17.137], [1.194, 8.189, 12.381]]}, "run_times": ["melt and quench of 2 cells with the learned potential PET-MAD, 64 runs (160 atoms): 2,763 to 6,867 s each on 4 vCPUs (AMD EPYC).", "r²SCAN relaxation, 128 runs (160 atoms): 96 to 1,149 s each on 16 vCPUs (AMD EPYC, Intel Xeon).", "HSE06 single point, 4 runs (160 atoms): 396 to 776 s each on 16 vCPUs (AMD EPYC, Intel Xeon)."]}